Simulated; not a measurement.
{"material": "Pnma Ir₃Si₄(100) on Pmmn Ag₃Sn(001)", "family": "joints between two conductors", "design": {"substrate": "Ag3Sn", "film": "Ir3Si4", "fit": 1}, "method": "One abrupt interface between two stoichiometric slabs in vacuum, at 0 K, with the film strained to the substrate. Indices are on the axes of each space group's standard setting. Each crystal was relaxed beforehand in r²SCAN+rVV10 in VASP. The learned potential PET-MAD ranked its faces and endings, and with D3 chose the arrangement, and but for magnetic metals and some other magnets set the film's thinning and inner displacements and each slab's far face, which DFT holds as they are. r²SCAN+rVV10 in our DFT code (PAW, 480 eV, dipole correction) relaxed up to 6 Å on each side of the interface, and the same atoms of each slab alone, for up to three pairs of endings. The values are those of the pair with the highest work of separation less the cost of its two cuts, which is the potential's less what the bare slabs gain in DFT.", "check_against_measurements": {"summary": "The works were compared with published values for 30 pairs. The 6 pairs of solid elements, whose values rest on estimated surface energies, were 0.27 J/m² off (root mean square), but the 24 of a metal on a carbide, nitride or boride, mostly measured as liquid drops and then raised by 28% (the median by which the solid metals' calculated surface energies exceed their liquids' measured surface tensions), were 1.3 J/m² too high on average, and their differences hardly beat predicting none (1.15 against 1.26 J/m²). The work functions of 41 faces, nearly all of elements, were 0.31 eV off, and 0.11 eV too low on average. Works between other compounds, and the distance, are unchecked. About a fifth of the library was added after this comparison: most of its magnets, ordered alloys and semimetals, every crystal of over 24 atoms, and those with Pr, Nd or a noble gas.", "properties": {"work of separation": {"bar": "missed, with an error in a change of 1.18 J/m², against a bar of 0.45 and 1.44 for predicting no change", "least_change_taken_as_resolved": "1.45 J/m²"}, "contact potential": {"bar": "missed, with an error in a change of 0.41 eV, against a bar of 0.30 and 0.82 for predicting no change", "least_change_taken_as_resolved": "0.45 eV"}}}, "warnings": ["Only those faces of Ir₃Si₄ that have small cells were tried, so it may have one of lower energy.", "Nothing tests how far the two crystals would react in time, or whether this interface could be grown. Other faces, endings or oxygen contents can give very different values."], "substrate": {"formula": "Ag3Sn", "space_group": "Pmmn", "lattice_lengths_A": [4.764, 6.022, 5.165], "face": "(001)", "cells_in_the_ending": 1, "outer_planes_before_relaxing": "AgSn, Ag₂ at 0.9 Å, Ag₂ at 2.6 Å", "on_the_relaxed_bare_face": "each element's outermost atom lies at a depth of 0.0 Å for Sn and 0.2 Å for Ag", "bare_work_function_eV": 4.39}, "film": {"formula": "Ir3Si4", "space_group": "Pnma", "lattice_lengths_A": [18.859, 3.691, 5.79], "face": "(100)", "cells_in_the_ending": 1, "outer_planes_before_relaxing": "Si, Ir at 0.3 Å, Ir at 1.5 Å, Si at 1.9 Å", "on_the_relaxed_bare_face": "each element's outermost atom lies at a depth of 0.0 Å for Si and 0.6 Å for Ir", "note": "The lattice lengths are the unstrained crystal's, and the bare levels the strained film's.", "bare_work_function_eV": 4.69}, "fit": "4 cells of Ir₃Si₄(100) on 3 of Ag₃Sn(001), with [001] along [010], in 86.1 Å² and 184 atoms; the film is strained by +4.0% and −3.2% in the plane and +0.3% along its normal", "values": {"work_of_separation_J_per_m2": 2.05, "shortest_distance_across_A": 2.36, "contact_potential_eV": 0.3}, "standard_errors": {}, "definitions": {"work_of_separation_J_per_m2": "The energy to part the interface into two relaxed slabs, with the film still strained.", "shortest_distance_across_A": "The shortest distance between an atom of the substrate and one of the film.", "contact_potential_eV": "The film's work function less the substrate's, on the bare faces that join."}, "search": ["the learned potential PET-MAD, with D3's dispersion, relaxed 30 placings of 3 pairs of endings, and has a work of separation of 2.30 J/m² for this one", "Ag₃Sn ends, before relaxing and in one cell of its face, in AgSn, Ag₂ at 0.9 Å, Ag₂ at 2.6 Å", "Ir₃Si₄ ends, before relaxing and in one cell of its face, in Si, Ir at 0.3 Å, Ir at 1.5 Å, Si at 1.9 Å"], "other_endings": ["in the same DFT with Ir₃Si₄ ending in Si, Si at 1.0 Å, Ir₂ at 1.6 Å, Si at 2.6 Å, which ranks 0.20 J/m² behind: contact potential +0.17 eV and work of separation 1.87 J/m², with a bare work function of 4.56 eV for Ir₃Si₄ and Si–Ag nearest across (its joined cell's furthest atom, of Ag, moved 0.41 Å)", "in the same DFT with Ir₃Si₄ ending in Si, Ir₂ at 1.0 Å, Si at 1.6 Å, Si at 2.6 Å, which ranks 0.40 J/m² behind: contact potential +0.44 eV and work of separation 1.83 J/m², with a bare work function of 4.83 eV for Ir₃Si₄ and Si–Ag nearest across (its joined cell's furthest atom, of Ag, moved 0.70 Å; less sure, for a rearranged bare slab)"], "bonding": "shortest distance across 2.36 Å (Si–Ag, the film's atom first); contacts within 1.17 times their covalent radii and 0.7 Å of both atoms' shortest: Si–Ag 5.8 per nm² at 2.36–2.84 Å, Ir–Sn 8.1 per nm² at 2.72–2.98 Å, Ir–Ag 7.0 per nm² at 2.83–3.11 Å, Si–Sn 1.2 per nm² at 2.91 Å", "structure": {"cell_A": [[0.0, 6.022, 0.0], [-14.291, 0.0, 0.0], [0.0, 0.0, 48.0]], "symbols": "Sn Ag Ag Ag Ag Ag Ag Sn Sn Ag Ag Ag Ag Ag Ag Sn Sn Ag Ag Ag Ag Ag Ag Sn Sn Ag Ag Ag Ag Ag Ag Sn Sn Ag Ag Ag Ag Ag Ag Sn Sn Ag Ag Ag Ag Ag Ag Sn Sn Ag Ag Ag Ag Ag Ag Sn Sn Ag Ag Ag Ag Ag Ag Sn Sn Ag Ag Ag Ag Ag Ag Sn Si Si Ir Ir Si Si Ir Ir Si Si Si Ir Ir Si Si Si Ir Ir Si Si Ir Ir Si Si Si Ir Ir Si Si Si Ir Ir Si Si Ir Ir Si Si Si Ir Ir Si Si Si Ir Ir Si Si Ir Ir Si Si Si Ir Ir Si Si Si Ir Ir Si Si Ir Ir Si Si Si Ir Ir Si Si Si Ir Ir Si Si Ir Ir Si Si Si Ir Ir Si Si Si Ir Ir Si Si Ir Ir Si Si Si Ir Ir Si Si Si Ir Ir Si Si Ir Ir Si Si Si Ir Ir Si", "substrate_atoms": 72, "positions_from_the_learned_potential_A": [[-7.14, 0.0, 7.3], [-7.14, 3.01, 7.53], [-9.52, 1.47, 8.17], [-9.53, 4.55, 8.18], [-7.14, 1.47, 9.93], [-7.14, 4.54, 9.93], [-9.53, 6.02, 10.73], [-9.53, 3.01, 10.78], [-7.15, 0.0, 12.51], [-7.15, 3.01, 12.53], [-9.53, 1.5, 13.38], [-9.53, 4.52, 13.38], [-7.15, 1.51, 15.07], [-7.15, 4.52, 15.07], [-9.53, 0.0, 15.91], [-9.53, 3.01, 15.94], [-7.14, 0.02, 17.83], [-7.15, 2.97, 17.75], [-9.52, 1.57, 18.53], [-9.52, 4.44, 18.44], [-7.15, 1.54, 20.53], [-7.15, 4.34, 20.3], [-9.47, 5.92, 20.72], [-9.71, 3.08, 21.46], [-2.38, 0.0, 7.3], [-2.38, 3.01, 7.53], [-4.76, 1.47, 8.17], [-4.76, 4.55, 8.18], [-2.38, 1.47, 9.93], [-2.38, 4.54, 9.93], [-4.77, 6.02, 10.73], [-4.76, 3.01, 10.78], [-2.38, 0.0, 12.51], [-2.38, 3.01, 12.53], [-4.76, 1.5, 13.38], [-4.76, 4.52, 13.38], [-2.38, 1.51, 15.07], [-2.38, 4.52, 15.07], [-4.76, 0.0, 15.91], [-4.76, 3.01, 15.94], [-2.39, 0.0, 17.76], [-2.4, 3.02, 17.71], [-4.77, 1.57, 18.53], [-4.78, 4.44, 18.45], [-2.39, 1.6, 20.28], [-2.36, 4.54, 20.32], [-4.84, 5.91, 20.72], [-4.58, 3.08, 21.47], [-11.91, 0.0, 7.3], [-11.91, 3.01, 7.53], [-14.29, 1.47, 8.17], [-14.29, 4.55, 8.18], [-11.91, 1.47, 9.93], [-11.91, 4.54, 9.93], [-0.0, 6.02, 10.73], [-0.0, 3.01, 10.78], [-11.91, 0.0, 12.51], [-11.91, 3.01, 12.53], [0.0, 1.5, 13.38], [0.0, 4.52, 13.38], [-11.91, 1.51, 15.07], [-11.91, 4.52, 15.07], [0.0, 0.0, 15.91], [0.0, 3.01, 15.94], [-11.9, 0.01, 17.76], [-11.9, 3.02, 17.7], [-0.0, 1.55, 18.37], [-0.0, 4.4, 18.5], [-11.9, 1.59, 20.28], [-11.94, 4.52, 20.31], [-14.29, 0.07, 20.62], [-0.0, 2.92, 21.49], [-0.0, 2.86, 40.7], [-1.79, 5.99, 39.84], [-0.0, 4.65, 39.16], [-1.79, 2.25, 39.19], [-14.29, 0.92, 38.16], [-1.79, 3.99, 37.46], [-0.0, 5.32, 36.36], [-1.79, 1.69, 36.34], [-14.29, 3.05, 35.79], [-1.78, 5.85, 34.78], [-1.78, 2.48, 34.0], [-14.29, 4.15, 33.65], [-1.78, 0.53, 32.47], [-14.29, 2.2, 32.12], [-14.29, 4.86, 31.34], [-1.78, 1.63, 30.35], [-14.29, 2.98, 29.79], [-1.78, 5.39, 29.73], [-14.29, 0.69, 28.68], [-1.79, 3.71, 27.99], [-14.29, 2.37, 26.96], [-1.8, 6.01, 26.9], [-14.29, 4.65, 26.35], [-1.79, 1.86, 25.31], [-1.81, 5.2, 24.59], [-14.29, 3.57, 24.26], [-1.66, 1.09, 23.11], [-14.29, 5.49, 22.91], [-3.57, 2.86, 40.7], [-5.36, 5.99, 39.84], [-3.57, 4.65, 39.16], [-5.36, 2.25, 39.19], [-3.57, 0.92, 38.16], [-5.36, 3.99, 37.46], [-3.57, 5.32, 36.36], [-5.36, 1.69, 36.34], [-3.57, 3.05, 35.79], [-5.36, 5.85, 34.78], [-5.36, 2.48, 34.0], [-3.57, 4.15, 33.65], [-5.36, 0.53, 32.47], [-3.57, 2.2, 32.12], [-3.57, 4.86, 31.34], [-5.36, 1.63, 30.35], [-3.57, 2.98, 29.79], [-5.36, 5.39, 29.73], [-3.57, 0.69, 28.68], [-5.35, 3.71, 28.0], [-3.57, 2.37, 26.93], [-5.37, 6.02, 26.92], [-3.6, 4.65, 26.32], [-5.39, 1.88, 25.34], [-5.42, 5.29, 24.57], [-3.65, 3.73, 24.17], [-5.54, 1.18, 23.14], [-3.58, 5.83, 22.84], [-7.15, 2.86, 40.7], [-8.93, 5.99, 39.84], [-7.15, 4.65, 39.16], [-8.93, 2.25, 39.19], [-7.14, 0.92, 38.16], [-8.93, 3.99, 37.46], [-7.15, 5.32, 36.36], [-8.93, 1.69, 36.34], [-7.14, 3.05, 35.79], [-8.93, 5.85, 34.78], [-8.93, 2.48, 34.0], [-7.14, 4.15, 33.65], [-8.93, 0.53, 32.47], [-7.14, 2.2, 32.12], [-7.14, 4.86, 31.34], [-8.93, 1.63, 30.35], [-7.14, 2.98, 29.79], [-8.93, 5.39, 29.73], [-7.14, 0.69, 28.68], [-8.93, 3.72, 28.0], [-7.14, 2.38, 26.97], [-8.91, 6.02, 26.92], [-7.14, 4.64, 26.32], [-8.89, 1.88, 25.34], [-8.86, 5.28, 24.56], [-7.14, 3.66, 24.2], [-8.75, 1.17, 23.13], [-7.14, 5.51, 22.6], [-10.72, 2.86, 40.7], [-12.5, 5.99, 39.84], [-10.72, 4.65, 39.16], [-12.5, 2.25, 39.19], [-10.72, 0.92, 38.16], [-12.5, 3.99, 37.46], [-10.72, 5.32, 36.36], [-12.5, 1.69, 36.34], [-10.72, 3.05, 35.79], [-12.5, 5.85, 34.78], [-12.5, 2.48, 34.0], [-10.71, 4.15, 33.65], [-12.5, 0.53, 32.47], [-10.72, 2.2, 32.12], [-10.72, 4.86, 31.34], [-12.5, 1.63, 30.35], [-10.72, 2.98, 29.79], [-12.5, 5.39, 29.73], [-10.71, 0.69, 28.68], [-12.49, 3.71, 27.99], [-10.71, 2.37, 26.93], [-12.49, 6.01, 26.9], [-10.68, 4.65, 26.32], [-12.49, 1.87, 25.31], [-12.47, 5.21, 24.59], [-10.65, 3.73, 24.17], [-12.63, 1.09, 23.11], [-10.7, 5.84, 22.85]], "relaxed_positions_A": [[-7.14, 0.0, 7.3], [-7.14, 3.01, 7.53], [-9.52, 1.47, 8.17], [-9.53, 4.55, 8.18], [-7.14, 1.47, 9.93], [-7.14, 4.54, 9.93], [-9.53, 6.02, 10.73], [-9.53, 3.01, 10.78], [-7.15, 0.0, 12.51], [-7.15, 3.01, 12.53], [-9.53, 1.5, 13.38], [-9.53, 4.52, 13.38], [-7.15, 1.51, 15.07], [-7.15, 4.52, 15.07], [-9.53, 0.0, 15.91], [-9.53, 3.01, 15.94], [-7.15, 0.01, 17.87], [-7.14, 2.96, 17.78], [-9.53, 1.57, 18.54], [-9.51, 4.44, 18.47], [-7.15, 1.54, 20.56], [-7.15, 4.35, 20.41], [-9.48, 5.93, 20.72], [-9.73, 3.09, 21.39], [-2.38, 0.0, 7.3], [-2.38, 3.01, 7.53], [-4.76, 1.47, 8.17], [-4.76, 4.55, 8.18], [-2.38, 1.47, 9.93], [-2.38, 4.54, 9.93], [-4.77, 6.02, 10.73], [-4.76, 3.01, 10.78], [-2.38, 0.0, 12.51], [-2.38, 3.01, 12.53], [-4.76, 1.5, 13.38], [-4.76, 4.52, 13.38], [-2.38, 1.51, 15.07], [-2.38, 4.52, 15.07], [-4.76, 0.0, 15.91], [-4.76, 3.01, 15.94], [-2.37, 0.0, 17.76], [-2.4, 3.01, 17.68], [-4.76, 1.57, 18.54], [-4.78, 4.44, 18.47], [-2.38, 1.59, 20.28], [-2.34, 4.5, 20.26], [-4.82, 5.93, 20.72], [-4.56, 3.09, 21.39], [-11.91, 0.0, 7.3], [-11.91, 3.01, 7.53], [-14.29, 1.47, 8.17], [-14.29, 4.55, 8.18], [-11.91, 1.47, 9.93], [-11.91, 4.54, 9.93], [-0.0, 6.02, 10.73], [-0.0, 3.01, 10.78], [-11.91, 0.0, 12.51], [-11.91, 3.01, 12.53], [0.0, 1.5, 13.38], [0.0, 4.52, 13.38], [-11.91, 1.51, 15.07], [-11.91, 4.52, 15.07], [0.0, 0.0, 15.91], [0.0, 3.01, 15.94], [-11.92, 0.0, 17.76], [-11.89, 3.01, 17.68], [0.0, 1.56, 18.39], [-0.0, 4.4, 18.49], [-11.91, 1.59, 20.28], [-11.95, 4.5, 20.25], [-14.29, 0.06, 20.62], [0.0, 2.87, 21.48], [-0.0, 2.83, 40.73], [-1.79, 5.96, 39.87], [-0.0, 4.62, 39.19], [-1.79, 2.22, 39.22], [-14.29, 0.89, 38.19], [-1.79, 3.96, 37.49], [-0.0, 5.3, 36.39], [-1.79, 1.66, 36.37], [-14.29, 3.02, 35.82], [-1.78, 5.82, 34.81], [-1.78, 2.46, 34.03], [-14.29, 4.12, 33.68], [-1.79, 0.5, 32.5], [-14.29, 2.17, 32.16], [-14.29, 4.83, 31.37], [-1.78, 1.6, 30.38], [-14.29, 2.96, 29.82], [-1.78, 5.36, 29.76], [-14.29, 0.67, 28.71], [-1.79, 3.68, 28.01], [-14.29, 2.35, 27.0], [-1.79, 5.98, 26.94], [-14.29, 4.62, 26.36], [-1.79, 1.84, 25.34], [-1.8, 5.18, 24.61], [-14.29, 3.53, 24.28], [-1.61, 1.05, 23.15], [-14.29, 5.41, 22.89], [-3.57, 2.83, 40.73], [-5.36, 5.96, 39.87], [-3.57, 4.62, 39.19], [-5.36, 2.22, 39.22], [-3.57, 0.89, 38.19], [-5.36, 3.96, 37.49], [-3.57, 5.3, 36.39], [-5.36, 1.66, 36.37], [-3.57, 3.02, 35.82], [-5.36, 5.82, 34.81], [-5.36, 2.46, 34.03], [-3.57, 4.12, 33.68], [-5.36, 0.5, 32.5], [-3.57, 2.17, 32.16], [-3.57, 4.83, 31.37], [-5.36, 1.6, 30.38], [-3.57, 2.96, 29.82], [-5.36, 5.36, 29.76], [-3.57, 0.67, 28.71], [-5.35, 3.69, 28.01], [-3.57, 2.35, 26.96], [-5.37, 6.0, 26.95], [-3.6, 4.63, 26.33], [-5.39, 1.88, 25.37], [-5.41, 5.33, 24.58], [-3.67, 3.76, 24.16], [-5.44, 1.22, 23.15], [-3.54, 5.81, 22.83], [-7.15, 2.83, 40.73], [-8.93, 5.96, 39.87], [-7.15, 4.62, 39.19], [-8.93, 2.22, 39.22], [-7.15, 0.89, 38.19], [-8.93, 3.96, 37.49], [-7.15, 5.3, 36.39], [-8.93, 1.66, 36.37], [-7.14, 3.02, 35.82], [-8.93, 5.82, 34.81], [-8.93, 2.46, 34.03], [-7.14, 4.12, 33.68], [-8.93, 0.5, 32.5], [-7.14, 2.17, 32.16], [-7.14, 4.83, 31.37], [-8.93, 1.6, 30.38], [-7.14, 2.96, 29.82], [-8.93, 5.36, 29.76], [-7.14, 0.67, 28.71], [-8.93, 3.69, 28.01], [-7.14, 2.36, 26.99], [-8.92, 6.0, 26.95], [-7.14, 4.62, 26.34], [-8.9, 1.88, 25.37], [-8.87, 5.32, 24.58], [-7.14, 3.73, 24.2], [-8.85, 1.22, 23.15], [-7.14, 5.65, 22.67], [-10.72, 2.83, 40.73], [-12.5, 5.96, 39.87], [-10.72, 4.62, 39.19], [-12.5, 2.22, 39.22], [-10.72, 0.89, 38.19], [-12.5, 3.96, 37.49], [-10.72, 5.3, 36.39], [-12.5, 1.66, 36.37], [-10.72, 3.02, 35.82], [-12.5, 5.82, 34.81], [-12.5, 2.46, 34.03], [-10.71, 4.12, 33.68], [-12.5, 0.5, 32.5], [-10.72, 2.17, 32.16], [-10.72, 4.83, 31.37], [-12.5, 1.6, 30.38], [-10.72, 2.96, 29.82], [-12.5, 5.36, 29.76], [-10.72, 0.67, 28.71], [-12.49, 3.68, 28.01], [-10.72, 2.35, 26.96], [-12.49, 5.98, 26.94], [-10.69, 4.63, 26.33], [-12.5, 1.84, 25.34], [-12.48, 5.18, 24.61], [-10.62, 3.76, 24.16], [-12.67, 1.05, 23.15], [-10.75, 5.81, 22.83]], "largest_force_eV_per_A": 0.032}, "run_times": ["structure search with the learned potential PET-MAD and D3 (184 atoms): 428 s on 16 vCPUs (AMD EPYC).", "r²SCAN+rVV10 relaxation of a slab in our DFT code, 7 runs (72 to 184 atoms): 114 to 1,482 s each on 16 vCPUs (AMD EPYC, Intel Xeon).", "r²SCAN+rVV10 single point of a slab in our DFT code, 3 runs (184 atoms): 279 to 383 s each on 60 vCPUs (Intel Xeon).", "r²SCAN+rVV10 single point of a slab in our DFT code, 4 runs (72 to 112 atoms): 103 to 223 s each on 16 vCPUs (AMD EPYC)."]}